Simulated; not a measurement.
{"formula": "RuRh2Ga3", "space_group": "P-3m1", "property": "relaxed structure and formation energy", "method": {"name": "r²SCAN", "program": "dft", "known_error": "On alloys and other crystals with few anions or none in our tests, it missed measured formation enthalpies by 0.05 eV per atom and volumes by 1.5% on average. Its competing phases and elements may have used any of our builds. Put on one zero, their energies agreed within 0.13 meV per atom in nine of ten, but about one magnetic run in fifty ended in another state."}, "notes": ["A learned potential took the relaxation's first steps, and DFT finished it. No distortion of lower symmetry was looked for, except any that an order of spins or orbitals brings, so the crystal may be unstable against one.", "The hull is built from a list of measured and predicted phases of these elements, in the same method. Most of those were relaxed by a learned potential and then loosely by DFT, which in a few left the potential's cell as it was.", "In our tests the cohesive energies of 22 transition metals missed by 0.4 eV per atom on average, and a compound carries its elements' errors in proportion.", "The states at the Fermi level are averaged over about 0.1 eV.", "A label such as Rh1 counts that element's sites, in the structure's order.", "The formation energy is relative to hcp Ru, fcc Rh and α-Ga."], "structure": {"cell": {"a": 4.237, "c": 10.387}, "sites": [["Ru", "2d", "1/3", "2/3", 0.1685], ["Rh", "1a", 0, 0, 0], ["Rh", "1b", 0, 0, 0.5], ["Rh", "2d", "1/3", "2/3", 0.6631], ["Ga", "2c", 0, 0, 0.2482], ["Ga", "2d", "1/3", "2/3", 0.4148], ["Ga", "2d", "1/3", "2/3", 0.9167]], "relaxed_in": "r²SCAN", "before_relaxation": {"source": "a guess, made by putting other elements into another crystal's structure, and relaxing or resizing it with learned potentials", "space_group": "P-3m1", "cell": {"a": 4.24, "c": 10.399}, "sites": [["Ru", "2d", "1/3", "2/3", 0.1691], ["Rh", "1a", 0, 0, 0], ["Rh", "1b", 0, 0, 0.5], ["Rh", "2d", "1/3", "2/3", 0.6632], ["Ga", "2c", 0, 0, 0.2485], ["Ga", "2d", "1/3", "2/3", 0.4154], ["Ga", "2d", "1/3", "2/3", 0.917]]}}, "values": {"formation_energy_eV_per_atom": -0.643, "energy_above_hull_meV_per_atom": 0, "cohesive_energy_eV_per_atom": 4.93, "band_gap_eV": 0.0, "states_at_fermi_level_per_eV_per_atom": 0.21, "unenhanced_sommerfeld_coefficient_mJ_per_K2_per_mol_of_atoms": 0.48, "density_g_per_cm3": 10.61, "volume_Å3_per_atom": 13.46, "magnetic_order": "none", "dimensions_of_bonding": 3, "is_polar": false, "nearest_neighbours_Å": {"Ru–Ga": 2.56, "Rh–Ga": 2.58}, "neighbours": {"Ru": "8 Ga at 2.56 to 2.62 Å and 6 Rh at 3.01 Å", "Rh1": "8 Ga (2 at 2.58 and 6 at 2.59 Å) and 6 Ru at 3.01 Å", "Rh2": "8 Ga (6 at 2.60 and 2 at 2.62 Å) and 6 Rh at 2.98 Å", "Rh3": "8 Ga (4 at 2.58, 3 at 2.61 and 1 at 2.63 Å), 3 Rh at 2.98 Å and 3 Ru at 3.01 Å", "Ga1": "5 Rh (1 at 2.58, 3 at 2.61 and 1 at 2.62 Å), 3 Ru at 2.58 Å and 6 Ga (3 at 2.99 and 3 at 3.00 Å)", "Ga2": "1 Ru at 2.56 Å, 7 Rh (4 at 2.58 and 3 at 2.60 Å) and 6 Ga (3 at 3.00 and 3 at 3.02 Å)", "Ga3": "4 Rh (3 at 2.59 and 1 at 2.63 Å), 4 Ru (3 at 2.60 and 1 at 2.62 Å) and 6 Ga (3 at 2.99 and 3 at 3.00 Å)"}, "lowest_mixture_of_other_formulas": [{"formula": "RuRh3Ga4", "space_group": "P4/mmm", "share_of_atoms": 0.667, "formation_energy_eV_per_atom": -0.673, "structure_is_from": "Alexandria"}, {"formula": "RuRhGa2", "space_group": "Fm-3m", "share_of_atoms": 0.333, "formation_energy_eV_per_atom": -0.578, "structure_is_from": "the Materials Project"}], "energy_above_that_mixture_meV_per_atom": -2}, "notes_on_the_results": {"notes": ["Another structure of this formula, one from OQMD in space group P4/mmm, lies 13 meV per atom above the crystal.", "The relaxed crystal is itself among the listed phases, one built by analogy with a form of LiRh₂Ga₃.", "No lower state came from starting with parallel or opposed spins."]}, "run_times": {"relaxation_and_ground_state": ["The learned potential PET-MAD, first guess at the structure, which DFT may not use (12 atoms): 9 s on 4 vCPUs (AMD EPYC).", "r²SCAN single point, 8 runs (12 atoms): from 10 s (243 k-points, light settings) to 27 s (243 k-points, spin-polarised, light settings) on 4 vCPUs, summing to 2.3 min.", "r²SCAN single point, 4 runs (24 atoms, 144 k-points, spin-polarised, light settings): 17 to 32 s each on 16 vCPUs (Intel Xeon), summing to 98 s.", "r²SCAN relaxation (12 atoms, 243 k-points, 4 steps): 6 s on 16 vCPUs (Intel Xeon).", "r²SCAN single point with band energies (12 atoms, 243 k-points, bands at 192 k-points): 13 s on 16 vCPUs (Intel Xeon).", "Together these used 41 vCPU-minutes."]}}